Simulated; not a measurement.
{"material": "Ni₂In₃", "family": "alloyed compounds of solder joints and wire bonds", "design": {"compound": "Ni2In3", "pad_additive": "none", "pad_percent": 20, "solder_additive": "none", "solder_percent": 50}, "formula": "Ni2In3", "started_from": "a measured structure of the plain compound (Zeitschrift für Metallkunde 41, 401, 1950; Crystallography Open Database 1538148)", "space_group_of_that_start": "P-3m1", "method": "r²SCAN, at 0 K, with the cell and atoms relaxed and without spin–orbit coupling", "check_against_measurements": {"summary": "For plain compounds the change of volume passed its check against diffraction, where differences between two missed by 1.6 percentage points (root mean square, 106 crystals), or 2.1 for those of Fe and Co (19). So did an additive's effect on it in alloys without Fe or Co, missing by 0.8 in 10 series. The heat was compared with calorimetry on 52 crystals, and on 11 additions, whose effects it missed by 3.7 kJ for each mole of atoms, against a bar of 2.5, and the energy above rivals is unchecked.", "properties": {"change of volume": {"bar": "missed, with an error in an additive's effect of 1.01 percentage points in alloys with Fe or Co, the only ones that missed, against a bar of 1 and 1.7 for predicting no change", "least_change_taken_as_resolved": "2.2 percentage points"}, "heat of reaction": {"bar": "missed, with an error in a change of 11 kJ for each mole of atoms, against a bar of 8 and 27 for predicting no change", "least_change_taken_as_resolved": "11.1 kJ/mol of atoms"}}}, "warnings": "The compound is in the lowest of the ordered structures that were tried, which isn't always the one that is known, and it may form only when hot or under pressure. Most measured compounds of Cu, Ni, Fe and Co give out more heat than is calculated, so a positive heat needn't mean that one doesn't form. The rivals are the elements and a list of binary compounds, calculated in the same way, with no solid solutions or ternary compounds. Phonons aren't tested.", "volume_change_on_forming_from_the_solid_elements_percent": -11.88, "heat_of_formation_kJ_per_mole_of_atoms": -21.5, "energy_above_its_rivals_kJ_per_mole_of_atoms": -1.97, "rivals_lowest_mixture_by_shares_of_the_atoms": {"Ni3In7": 0.5, "NiIn": 0.5}, "largest_move_of_an_atom_on_relaxing_angstrom": 0.03, "largest_strain_of_the_cells_shape_percent": 0.0, "passes_the_test_of_stability": true, "test_of_stability": "On relaxing, no atom moves by over 0.6 Å and the cell's shape strains by at most 12%. The crystal also lies at most 5 kJ for each mole of atoms above its rivals, or, if the compound without additives already lies above its own rivals, at most 5 kJ more than that.", "volume_cubic_angstrom_per_atom": 17.598, "density_g_per_cm3": 8.716, "structure_before_relaxing": {"cell_angstrom": [[4.387, 0.0, 0.0], [-2.1935, 3.7993, 0.0], [0.0, 0.0, 5.295]], "symbols": ["Ni", "Ni", "In", "In", "In"], "fractional_positions": [[0.33333, 0.66667, 0.135], [0.66667, 0.33333, 0.865], [0.0, 0.0, 0.0], [0.33333, 0.66667, 0.641], [0.66667, 0.33333, 0.359]]}, "structure_after_relaxing": {"cell_angstrom": [[4.3831, 0.0, -0.0], [-2.1916, 3.7959, 0.0], [-0.0, -0.0, 5.2886]], "symbols": ["Ni", "Ni", "In", "In", "In"], "fractional_positions": [[0.33333, 0.66667, 0.14143], [0.66667, 0.33333, 0.85857], [0.0, 0.0, 0.0], [0.33333, 0.66667, 0.64661], [0.66667, 0.33333, 0.35339]]}, "unused_percentage": "Where the design's additive is \"none\", nothing is added, and the percentage beside it has no effect.", "run_times": ["r²SCAN relaxation of the cell, 2 runs (5 atoms): 89 to 93 s each on 4 vCPUs (AMD EPYC).", "r²SCAN bands in the DFT code (5 atoms): 10 s on 16 vCPUs (AMD EPYC)."]}